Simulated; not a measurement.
{"material": "amorphous SiO₂/largely crystalline HfO₂ with an oxide layer of 75% Y and 25% Lu", "family": "dipole layers between amorphous silica and largely crystalline hafnia", "design": {"dopant": "Y", "codopant": "Lu", "share": 25}, "added_cations_1e14_per_cm2": {"Lu": 1.81, "Y": 5.44}, "method": "Learned potentials made this structure. NEP89 quenched the two films, and PET-MAD relaxed them, and then, with every mass set to 25 u, melted the middle of the stack at 5000 K, held it at 3200 K for 4.5 ps, cooled it to 1400 K in 9 ps and then to 100 K, and relaxed it. r²SCAN at 500 eV (PAW, Γ point, dipole correction) then relaxed it for up to 12 steps, towards 0.12 eV/Å. Atoms tagged 0 stayed where the potentials put them, and those tagged 2 moved as one body. The undoped stacks' and crystalline oxides' values were calculated beforehand in the DFT code, with the same PAW files. A threshold shift is the vacuum step of a blank, which is the same stack with a layer of HfO₂, less this stack's.", "check_against_measurements": "This method missed its check: for six elements, differences between mean shifts were 0.32 V off, where 0.25 was allowed and predicting no change gives 0.44. That supports a large change's direction, and not its size. The other quantities are unchecked. No measured shift was compared for Lu. Measured with Y alone, in other stacks: −0.14 V for 0.1 nm of its oxide, and −0.22 V for 0.7 nm (Zheng et al., IEEE Transactions on Electron Devices, 2022).", "limits": "There is no silicon channel, gate metal or fixed charge, and the layer was put at the interface by hand. The potentials have no explicit long-range electrostatics. PET-MAD's energies favour large dipoles more than r²SCAN's do, so it probably exaggerates differences between layers. The slab's free faces can set its gap. The melt's height is fixed by an assumed volume for each oxide, which the added thickness mostly repeats.", "note": "This is one small glass. Its step scatters from glass to glass by 0.6 to 1.2 V, depending on the layer, so only the mean of many is a prediction. A state's shares are as the DFT code divides it among the atoms, and another division would give other shares.", "zero_of_the_shifts": "The blank only adds HfO₂ to HfO₂, which should shift nothing, yet its vacuum step lies 0.26 ± 0.05 V from that of the stack with no layer, for an unknown cause. So the zero of these shifts is unsure by about that much, and those from the blank were mostly more negative than the measured ones.", "threshold_shift_of_all_cells_V": {"mean": -0.288, "standard_error": 0.077, "cells": 128, "mean_from_the_stack_with_no_layer": -0.024}, "r2SCAN": {"vacuum_step_hafnia_less_silica_eV": -1.392, "slab_gap_eV": 3.361, "highest_filled_state_shares": {"O": 0.9, "Si": 0.01, "Hf": 0.0, "Y": 0.02, "Lu": 0.07}, "lowest_empty_state_shares": {"O": 0.57, "Si": 0.03, "Hf": 0.07, "Y": 0.26, "Lu": 0.07}, "threshold_shift_V": 0.644, "largest_force_left_eV_per_angstrom": 0.061, "dopants": {"Lu": {"effective_coordination_number": 4.19, "oxygen_bond_angstrom": 2.115, "share_of_its_oxygens_on_Si": 0.56, "share_of_its_oxygens_on_Hf": 0.56}, "Y": {"effective_coordination_number": 5.01, "oxygen_bond_angstrom": 2.241, "share_of_its_oxygens_on_Si": 0.36, "share_of_its_oxygens_on_Hf": 0.68}}, "Si_O_Si_bridges": 41, "oxygens_on_one_Si": 14, "O_O_bonds": 0}, "structure_from_the_learned_potentials": {"cell_angstrom": [10.5, 10.5, 29.0], "elements": "O Si Si O Si Si O O O O O O O O Si Si O Si O O Si O Si O O O O O O O O O Si Si Si Si O Si O O O O O O O O O Si Si Si O O Si O Si Si Si O O Si O Si O O O O O O O O Si O O O O Hf O Hf Hf O O Hf O O Hf O O O O O O O O O Hf O O O O Hf Hf O Hf Hf Hf O O Hf O Hf O O Hf Hf Hf O Hf O Hf Hf O Hf O O O O O O O O O O O O Hf O O Hf O O Hf Hf O O Y Y O Lu O Y O Lu O O O Y O O Y O O O Y O", "tags": "00111101010010011110101010000111100000111001111110000100010111100000100121211221211121122222111212121221122221222221121211111112212111122221121211111111111111111111", "positions_angstrom": [[3.792, 8.636, 7.736], [7.759, 6.128, 6.003], [9.74, 1.003, 9.477], [5.007, 9.768, 12.516], [10.446, 8.73, 8.96], [1.536, 10.17, 10.922], [2.529, 9.743, 5.807], [4.126, 5.015, 9.887], [0.84, 8.974, 7.611], [9.667, 7.324, 9.108], [9.82, 1.981, 8.139], [0.315, 0.647, 6.119], [0.908, 8.811, 10.277], [5.934, 2.507, 5.713], [5.158, 8.145, 8.478], [6.24, 9.188, 16.212], [8.181, 3.47, 11.933], [3.155, 1.226, 9.199], [2.738, 2.122, 12.923], [5.305, 6.587, 8.095], [1.121, 5.612, 12.87], [7.894, 6.068, 7.614], [4.883, 5.176, 11.309], [7.062, 10.428, 5.667], [6.574, 2.981, 9.802], [6.581, 5.103, 5.555], [7.075, 1.338, 7.865], [5.059, 8.904, 5.43], [7.426, 7.683, 5.594], [5.022, 8.563, 10.011], [1.458, 9.985, 12.537], [6.08, 0.476, 10.372], [7.505, 4.067, 10.578], [0.003, 4.905, 6.142], [1.467, 10.311, 6.892], [2.9, 5.617, 5.936], [6.392, 8.9, 7.735], [5.436, 4.038, 6.021], [4.418, 3.754, 12.041], [4.371, 6.452, 12.008], [8.679, 1.403, 10.638], [0.161, 3.307, 5.989], [8.515, 2.015, 5.816], [6.518, 5.25, 11.115], [10.146, 6.335, 12.635], [0.617, 0.919, 10.364], [2.883, 2.547, 10.174], [8.454, 1.882, 12.198], [6.106, 1.535, 9.15], [7.073, 1.446, 6.247], [10.377, 5.223, 7.741], [4.625, 1.343, 8.445], [3.629, 8.592, 6.1], [8.674, 4.864, 9.771], [6.535, 8.962, 6.096], [9.963, 1.967, 6.519], [4.356, 5.309, 8.36], [1.804, 4.462, 11.848], [9.2, 5.596, 5.421], [2.877, 3.21, 11.689], [3.0, 0.009, 10.296], [5.843, 9.501, 11.096], [9.413, 9.987, 8.984], [1.372, 5.433, 5.468], [4.016, 4.548, 5.349], [2.956, 5.472, 7.562], [5.168, 4.098, 7.636], [2.117, 0.875, 7.966], [9.671, 1.54, 13.223], [3.246, 7.139, 5.529], [9.157, 5.873, 8.594], [7.202, 1.274, 13.055], [4.372, 7.482, 23.651], [7.717, 8.55, 16.033], [0.874, 10.296, 23.606], [8.151, 2.46, 18.103], [4.326, 9.072, 20.022], [0.874, 3.676, 22.116], [4.374, 8.928, 22.129], [9.1, 8.843, 13.356], [6.126, 5.091, 21.634], [2.69, 4.78, 19.33], [1.197, 6.413, 19.591], [6.194, 6.526, 17.898], [4.373, 3.675, 22.118], [6.166, 0.011, 15.278], [4.366, 2.468, 15.633], [6.126, 10.341, 21.644], [0.873, 5.042, 23.591], [7.871, 10.295, 23.605], [7.876, 5.043, 23.591], [2.624, 5.09, 21.635], [7.945, 3.853, 19.962], [9.32, 9.365, 17.906], [2.55, 8.072, 19.57], [7.871, 2.238, 23.647], [6.59, 6.93, 13.817], [7.871, 7.482, 23.649], [6.278, 9.282, 17.856], [6.123, 6.338, 23.221], [7.895, 7.821, 18.201], [4.372, 2.236, 23.649], [0.874, 8.93, 22.131], [0.851, 2.828, 17.76], [0.466, 8.338, 13.579], [2.624, 2.561, 21.834], [9.624, 7.815, 21.839], [7.873, 8.929, 22.13], [9.622, 10.342, 21.649], [6.349, 5.044, 19.449], [6.123, 7.815, 21.838], [2.623, 10.342, 21.646], [9.623, 6.336, 23.221], [9.622, 1.094, 23.23], [2.623, 6.337, 23.221], [0.333, 7.282, 15.292], [9.853, 5.405, 19.443], [0.873, 2.238, 23.645], [9.51, 10.369, 19.575], [6.123, 1.09, 23.228], [8.015, 6.352, 19.655], [5.974, 10.296, 19.56], [2.624, 8.141, 17.576], [6.444, 3.604, 17.904], [0.809, 3.888, 19.864], [9.51, 4.023, 17.778], [10.137, 1.508, 18.646], [9.622, 2.563, 21.835], [4.377, 10.294, 23.603], [1.371, 4.797, 17.158], [4.374, 5.041, 23.591], [3.936, 4.739, 17.458], [3.811, 6.504, 19.249], [0.816, 9.182, 19.893], [4.26, 6.784, 17.135], [9.624, 5.09, 21.633], [6.122, 2.562, 21.835], [7.872, 3.677, 22.116], [2.624, 7.816, 21.839], [4.532, 3.989, 19.959], [4.608, 2.752, 17.613], [2.623, 1.092, 23.228], [7.828, 9.015, 19.978], [0.873, 7.482, 23.65], [0.545, 8.578, 16.916], [8.436, 0.057, 14.783], [5.009, 1.137, 18.606], [8.002, 7.217, 12.454], [3.734, 6.14, 15.311], [5.141, 1.193, 13.725], [8.35, 1.623, 16.371], [1.066, 1.244, 14.033], [2.7, 2.753, 18.422], [1.984, 6.99, 13.062], [0.462, 9.924, 15.076], [4.61, 7.548, 13.737], [1.24, 2.342, 15.875], [7.713, 0.986, 19.416], [2.822, 4.194, 15.44], [0.998, 4.736, 14.267], [9.622, 6.736, 17.701], [4.919, 8.333, 15.91], [10.141, 5.386, 15.96], [7.204, 8.724, 11.324]]}, "structure_after_r2SCAN": {"cell_angstrom": [10.5, 10.5, 29.0], "elements": "O Si Si O Si Si O O O O O O O O Si Si O Si O O Si O Si O O O O O O O O O Si Si Si Si O Si O O O O O O O O O Si Si Si O O Si O Si Si Si O O Si O Si O O O O O O O O Si O O O O Hf O Hf Hf O O Hf O O Hf O O O O O O O O O Hf O O O O Hf Hf O Hf Hf Hf O O Hf O Hf O O Hf Hf Hf O Hf O Hf Hf O Hf O O O O O O O O O O O O Hf O O Hf O O Hf Hf O O Y Y O Lu O Y O Lu O O O Y O O Y O O O Y O", "tags": "00111101010010011110101010000111100000111001111110000100010111100000100121211221211121122222111212121221122221222221121211111112212111122221121211111111111111111111", "positions_angstrom": [[3.792, 8.636, 7.736], [7.759, 6.128, 6.003], [9.769, 0.994, 9.453], [5.082, 9.747, 12.447], [10.442, 8.722, 8.951], [1.591, 10.14, 10.849], [2.529, 9.743, 5.807], [4.138, 4.933, 9.859], [0.84, 8.974, 7.611], [9.649, 7.326, 9.113], [9.82, 1.981, 8.139], [0.315, 0.647, 6.119], [0.921, 8.78, 10.256], [5.934, 2.507, 5.713], [5.158, 8.145, 8.478], [6.4, 9.105, 15.965], [8.196, 3.49, 11.924], [3.17, 1.212, 9.168], [2.798, 2.153, 12.828], [5.305, 6.587, 8.095], [1.191, 5.598, 12.67], [7.894, 6.068, 7.614], [4.917, 5.181, 11.252], [7.062, 10.428, 5.667], [6.579, 2.997, 9.788], [6.581, 5.103, 5.555], [7.075, 1.338, 7.865], [5.059, 8.904, 5.43], [7.426, 7.683, 5.594], [5.024, 8.581, 9.997], [1.596, 9.961, 12.455], [6.085, 0.519, 10.365], [7.527, 4.065, 10.557], [0.003, 4.905, 6.142], [1.467, 10.311, 6.892], [2.9, 5.617, 5.936], [6.392, 8.9, 7.735], [5.436, 4.038, 6.021], [4.457, 3.786, 12.024], [4.381, 6.504, 11.82], [8.712, 1.458, 10.576], [0.161, 3.307, 5.989], [8.515, 2.015, 5.816], [6.545, 5.263, 11.055], [10.206, 6.277, 12.443], [0.649, 0.884, 10.333], [2.915, 2.531, 10.114], [8.531, 1.907, 12.137], [6.104, 1.559, 9.134], [7.073, 1.446, 6.247], [10.377, 5.223, 7.741], [4.625, 1.343, 8.445], [3.629, 8.592, 6.1], [8.705, 4.859, 9.768], [6.535, 8.962, 6.096], [9.963, 1.967, 6.519], [4.356, 5.309, 8.36], [1.858, 4.464, 11.639], [9.2, 5.596, 5.421], [2.932, 3.223, 11.595], [3.046, -0.024, 10.235], [5.899, 9.516, 11.025], [9.417, 9.982, 8.974], [1.372, 5.433, 5.468], [4.016, 4.548, 5.349], [2.956, 5.472, 7.562], [5.168, 4.098, 7.636], [2.117, 0.875, 7.966], [9.784, 1.572, 13.104], [3.246, 7.139, 5.529], [9.157, 5.873, 8.594], [7.317, 1.224, 12.955], [4.614, 7.398, 23.335], [7.863, 8.45, 15.753], [1.116, 10.213, 23.29], [8.37, 2.402, 17.845], [4.564, 8.998, 19.719], [1.116, 3.593, 21.8], [4.616, 8.844, 21.813], [9.201, 8.824, 13.122], [6.368, 5.008, 21.319], [2.91, 4.724, 19.036], [1.426, 6.35, 19.307], [6.415, 6.43, 17.587], [4.615, 3.592, 21.803], [6.33, -0.025, 15.12], [4.549, 2.419, 15.394], [6.368, 10.258, 21.329], [1.115, 4.958, 23.276], [8.113, 10.212, 23.29], [8.118, 4.959, 23.276], [2.866, 5.006, 21.32], [8.171, 3.779, 19.671], [9.487, 9.312, 17.58], [2.791, 8.015, 19.271], [8.113, 2.154, 23.331], [6.62, 6.982, 13.56], [8.113, 7.399, 23.334], [6.477, 9.167, 17.604], [6.365, 6.254, 22.906], [8.094, 7.738, 17.915], [4.614, 2.152, 23.334], [1.116, 8.846, 21.816], [1.068, 2.775, 17.531], [0.55, 8.307, 13.386], [2.866, 2.478, 21.518], [9.866, 7.732, 21.524], [8.116, 8.845, 21.814], [9.864, 10.258, 21.334], [6.574, 4.969, 19.142], [6.365, 7.731, 21.523], [2.865, 10.259, 21.331], [9.865, 6.253, 22.906], [9.864, 1.011, 22.915], [2.865, 6.254, 22.906], [0.44, 7.224, 15.069], [10.079, 5.351, 19.172], [1.116, 2.154, 23.33], [9.724, 10.286, 19.26], [6.365, 1.007, 22.912], [8.226, 6.276, 19.37], [6.203, 10.23, 19.26], [2.843, 8.054, 17.289], [6.665, 3.536, 17.613], [1.032, 3.823, 19.578], [9.73, 3.965, 17.527], [10.355, 1.44, 18.382], [9.864, 2.479, 21.52], [4.62, 10.21, 23.287], [1.597, 4.736, 16.918], [4.616, 4.958, 23.276], [4.151, 4.668, 17.163], [4.045, 6.434, 18.964], [1.039, 9.111, 19.541], [4.464, 6.698, 16.853], [9.866, 5.006, 21.318], [6.364, 2.479, 21.519], [8.114, 3.594, 21.801], [2.866, 7.732, 21.523], [4.769, 3.904, 19.639], [4.817, 2.695, 17.37], [2.865, 1.009, 22.913], [8.065, 8.93, 19.679], [1.116, 7.399, 23.334], [0.745, 8.49, 16.699], [8.585, -0.024, 14.614], [5.235, 1.049, 18.293], [8.076, 7.219, 12.237], [3.876, 6.088, 15.045], [5.27, 1.176, 13.609], [8.57, 1.591, 16.114], [1.168, 1.196, 13.881], [2.922, 2.687, 18.167], [2.044, 6.978, 12.854], [0.557, 9.862, 14.899], [4.638, 7.598, 13.533], [1.46, 2.297, 15.661], [7.935, 0.907, 19.124], [3.014, 4.121, 15.157], [1.142, 4.697, 14.051], [9.844, 6.677, 17.457], [5.052, 8.299, 15.682], [10.329, 5.297, 15.73], [7.285, 8.768, 11.144]]}, "run_times": ["melt and quench of 2 cells with the learned potential PET-MAD, 64 runs (164 atoms): 2,551 to 5,134 s each on 4 vCPUs (AMD EPYC, Intel Xeon).", "r²SCAN relaxation, 128 runs (164 atoms): 140 to 786 s each on 16 vCPUs (AMD EPYC, Intel Xeon).", "HSE06 single point, 4 runs (164 atoms): 558 to 772 s each on 16 vCPUs (AMD EPYC)."]}